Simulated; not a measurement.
{"series": "Liners between two crystals of W(110)", "what_changes": "the liner, which is one sheet, a film of about 1 nm, or a few such films", "about": "These values are gathered from the members' own records, and the series may have further members that aren't given here. A pair of members is compared in the methods that have both. The methods disagree on it if two put it in opposite orders, each by more than any stated margin, and it's otherwise too close to tell if one is within that margin. Signs are counted likewise. A percentage is null where the mean size is within the margin. Agreement between methods doesn't show that they're right.", "quantities": [{"quantity": "the specific resistance at 300 K, in fΩ m²", "methods_and_checks": [{"for": ["4 atomic planes of Mo(110)", "4 atomic planes of Mo2N(001)", "4 atomic planes of Ta(110)", "4 atomic planes of Ti(0001)", "4 atomic planes of TiN(001)", "4 atomic planes of W2N(001)", "6 atomic planes of Ta-terminated Ta2N(0001)", "7 atomic planes of N-terminated TiN(111)", "7 atomic planes of N-terminated rock-salt TaN(111)", "7 atomic planes of Ta-terminated rock-salt TaN(111)", "7 atomic planes of Ti-terminated TiN(111)", "one sheet of 2H-MoS2", "one sheet of 2H-TaS2", "one sheet of graphene", "one sheet of h-BN"], "about": "Landauer transmission at zero bias between perfect leads, by plane-wave DFT, with every method on one structure. The value is 1/G − (1/G₁ + 1/G₂)/2, where G₁ and G₂ are the ballistic conductances of the two leads alone. This method missed its lab check. On sharp joins of 27 pairs of elemental metals, the main method differed from the resistances measured in cold, mostly sputtered multilayers by a factor of 1.8 on average, with 16 too high, and several off by over threefold. A magnet counted by a quarter of the sum of its two spins' resistances. Without the 4 pairs that mix most in those samples the mean factor was 1.6. Where two pairs' measurements differ by over 75%, it ordered them rightly 83% of the time. Through a layer of h-BN it was many orders of magnitude under the one measurement, whose transferred sheet may not have been in clean contact. We found no usable measurement for a conducting liner, a residue or a compound's join."}, {"for": ["about 10 Å of melt-quenched Ta2N", "about 10 Å of melt-quenched Ta3SiN2", "about 10 Å of melt-quenched TaN", "about 10 Å of melt-quenched Ti2ON", "about 10 Å of melt-quenched Ti3SiN4", "about 10 Å of melt-quenched TiN", "about 10 Å of melt-quenched W2B", "about 10 Å of melt-quenched W2C", "about 10 Å of melt-quenched W2N", "about 10 Å of melt-quenched W5Si3"], "about": "Landauer transmission at zero bias between perfect leads, by plane-wave DFT, with every method on one structure. The value is 1/G − (1/G₁ + 1/G₂)/2, where G₁ and G₂ are the ballistic conductances of the two leads alone. Each quenched film is another random sample. In our first ten, a film's three samples spanned a median 19% in resistance, and 5% (but up to 42%) in rigid work. So a difference of that size between members may be chance, however well the methods agree on it. This method missed its lab check. On sharp joins of 27 pairs of elemental metals, the main method differed from the resistances measured in cold, mostly sputtered multilayers by a factor of 1.8 on average, with 16 too high, and several off by over threefold. A magnet counted by a quarter of the sum of its two spins' resistances. Without the 4 pairs that mix most in those samples the mean factor was 1.6. Where two pairs' measurements differ by over 75%, it ordered them rightly 83% of the time. Through a layer of h-BN it was many orders of magnitude under the one measurement, whose transferred sheet may not have been in clean contact. We found no usable measurement for a conducting liner, a residue or a compound's join."}], "members": [{"member": "4 atomic planes of Mo(110)", "note": "4:4:4 cells of W:Mo:W, with their closest rows 0° apart and strains of up to 0.4%.", "r²SCAN": 0.178, "PBEsol": 0.176, "LAK": 0.21, "PBEsol+SOC": 0.247}, {"member": "4 atomic planes of Mo2N(001)", "note": "8:3:8 cells of W:Mo2N:W, with their closest rows of metal atoms 8° apart and strains of up to 2.7%. The Mo2N is partly rebuilt, with its atoms 0.5 Å from its crystal's sites on average, and up to 2.8 Å.", "r²SCAN": 2.59, "PBEsol": 2.31, "LAK": 2.98, "PBEsol+SOC": 2.89}, {"member": "4 atomic planes of Ta(110)", "note": "4:4:4 cells of W:Ta:W, with their closest rows 0° apart and strains of up to 2.7%.", "r²SCAN": 1.24, "PBEsol": 1.13, "LAK": 1.47, "PBEsol+SOC": 1.47}, {"member": "4 atomic planes of Ti(0001)", "note": "15:14:15 cells of W:Ti:W, with their closest rows 0° apart and strains of up to 1.3%.", "r²SCAN": 3.5, "PBEsol": 2.99, "LAK": 4.2, "PBEsol+SOC": 3.65}, {"member": "4 atomic planes of TiN(001)", "note": "15:12:15 cells of W:TiN:W, with their closest rows of metal atoms 8° apart and strains of up to 2.2%.", "r²SCAN": 2.67, "PBEsol": 2.62, "LAK": 2.87}, {"member": "4 atomic planes of W2N(001)", "note": "8:3:8 cells of W:W2N:W, with their closest rows of metal atoms 8° apart and strains of up to 3.0%. The W2N is partly rebuilt, with its atoms 0.8 Å from its crystal's sites on average, and up to 3.6 Å. Other forms, in r²SCAN: 2.77 (0.03 J/m² higher).", "r²SCAN": 2.64, "PBEsol": 2.42, "LAK": 2.94, "PBEsol+SOC": 2.8}, {"member": "6 atomic planes of Ta-terminated Ta2N(0001)", "note": "9:8:9 cells of W:Ta2N:W, with their closest rows of metal atoms 0° apart and strains of up to 2.1%.", "r²SCAN": 2.38, "PBEsol": 2.32, "LAK": 2.49, "PBEsol+SOC": 2.92}, {"member": "7 atomic planes of N-terminated TiN(111)", "note": "10:9:10 cells of W:TiN:W, with their closest rows of metal atoms 0° apart and strains of up to 1.3%.", "r²SCAN": 2.41, "PBEsol": 2.33, "LAK": 2.45, "PBEsol+SOC": 3.01}, {"member": "7 atomic planes of N-terminated rock-salt TaN(111)", "note": "6:5:6 cells of W:TaN:W, with their closest rows of metal atoms 19° apart and strains of up to 1.3%.", "r²SCAN": 3.93, "PBEsol": 3.52, "LAK": 4.38, "PBEsol+SOC": 3.76}, {"member": "7 atomic planes of Ta-terminated rock-salt TaN(111)", "note": "6:5:6 cells of W:TaN:W, with their closest rows of metal atoms 19° apart and strains of up to 1.3%. These values are for the TaN's ideal Ta face. The lowest form that we found with N moved out from beneath such a face (2 N at the lower face and 2 N at the upper face, where each plane has 5 sites) is 0.83 J/m² lower in r²SCAN (7% of the two interfaces' summed works). Its resistance in fΩ m² is 4.09 in r²SCAN, 3.66 in PBEsol and 4.54 in LAK.", "r²SCAN": 2.93, "PBEsol": 2.7, "LAK": 3.22, "PBEsol+SOC": 3.11}, {"member": "7 atomic planes of Ti-terminated TiN(111)", "note": "10:9:10 cells of W:TiN:W, with their closest rows of metal atoms 0° apart and strains of up to 1.3%.", "r²SCAN": 2.76, "PBEsol": 2.72, "LAK": 2.82, "PBEsol+SOC": 3.42}, {"member": "about 10 Å of melt-quenched Ta2N", "note": "The film is partly ordered: in its most ordered slice of 16 heavy atoms, the strongest Bragg peak off the normal has 0.87 of a lattice's amplitude, against 0.70 for random places. Of its 21 N atoms, the lower lead bonds to 3 and the upper to 3. Other samples, in r²SCAN: 4.26 (0.09 J/m² higher) and 3.98 (0.65 J/m² higher).", "r²SCAN": 3.98, "PBEsol": 3.65, "LAK": 4.36}, {"member": "about 10 Å of melt-quenched Ta3SiN2", "note": "The film is disordered, apart from any layering: in its most ordered slice of 16 heavy atoms, the strongest Bragg peak off the normal has 0.78 of a lattice's amplitude, against 0.70 for random places. Of its 20 N atoms, the lower lead bonds to 3 and the upper to 2. Other samples, in r²SCAN: 4.47 (0.12 J/m² higher) and 4.47 (0.46 J/m² higher).", "r²SCAN": 4.25, "PBEsol": 3.89, "LAK": 4.69}, {"member": "about 10 Å of melt-quenched TaN", "note": "The film is disordered, apart from any layering: in its most ordered slice of 16 heavy atoms, the strongest Bragg peak off the normal has 0.84 of a lattice's amplitude, against 0.71 for random places. Of its 36 N atoms, the lower lead bonds to 5 and the upper to 5. Other samples, in r²SCAN: 4.79 (0.20 J/m² higher) and 4.82 (0.43 J/m² higher).", "r²SCAN": 5.57, "PBEsol": 4.93, "LAK": 6.29}, {"member": "about 10 Å of melt-quenched Ti2ON", "note": "The film is disordered, apart from any layering: in its most ordered slice of 16 heavy atoms, the strongest Bragg peak off the normal has 0.85 of a lattice's amplitude, against 0.71 for random places. Of its 19 O atoms, the lower lead bonds to 2 and the upper to 1. Of its 19 N atoms, the lower lead bonds to 4 and the upper to 3. So its formula is only what was put in, and its own metal has less N to itself than in bulk Ti2ON. r²SCAN's resistance is with spin, and with moments of up to 0.2 μB at or near the film. Without spin the same structure has 5.68 fΩ m² (10% less). PBEsol and LDA lost those moments, which may be an artefact of r²SCAN, so the value without spin is the one to compare across methods. In PBEsol and LDA: some or all of the moments that the run started with faded. The largest moment between the leads is 0.2 μB in r²SCAN, 0.0 μB in PBEsol and 0.0 μB in LDA. Other samples, in r²SCAN: 5.93 (0.01 J/m² higher) and 6.27 (0.26 J/m² higher).", "r²SCAN": 6.31, "PBEsol": 5.09, "LDA": 4.96}, {"member": "about 10 Å of melt-quenched Ti3SiN4", "note": "The film is disordered, apart from any layering: in its most ordered slice of 16 heavy atoms, the strongest Bragg peak off the normal has 0.81 of a lattice's amplitude, against 0.69 for random places. Of its 36 N atoms, the lower lead bonds to 7 and the upper to 5. Other samples, in r²SCAN: 8.1 (0.09 J/m² higher) and 5.09 (0.34 J/m² higher, and with moments of up to 0.2 μB).", "r²SCAN": 8.11, "PBEsol": 6.85, "LAK": 9.05, "PBEsol+SOC": 7.33}, {"member": "about 10 Å of melt-quenched TiN", "note": "The film is partly ordered: in its most ordered slice of 16 heavy atoms, the strongest Bragg peak off the normal has 0.90 of a lattice's amplitude, against 0.70 for random places. Of its 39 N atoms, the lower lead bonds to 7 and the upper to 6. Other samples, in r²SCAN: 4.59 (0.09 J/m² higher) and 4.99 (0.58 J/m² higher).", "r²SCAN": 4.09, "PBEsol": 3.84, "LAK": 4.33, "PBEsol+SOC": 4.21}, {"member": "about 10 Å of melt-quenched W2B", "note": "The film is disordered, apart from any layering: in its most ordered slice of 16 heavy atoms, the strongest Bragg peak off the normal has 0.80 of a lattice's amplitude, against 0.71 for random places. Of its 22 B atoms, the lower lead bonds to 6 and the upper to 4. So its formula is only what was put in, and its own metal has less B to itself than in bulk W2B. Other samples, in r²SCAN: 3.03 (0.17 J/m² higher) and 3.02 (0.35 J/m² higher).", "r²SCAN": 3.05, "PBEsol": 2.81, "LAK": 3.32, "PBEsol+SOC": 3.17}, {"member": "about 10 Å of melt-quenched W2C", "note": "The film is disordered, apart from any layering: in its most ordered slice of 16 heavy atoms, the strongest Bragg peak off the normal has 0.83 of a lattice's amplitude, against 0.72 for random places. Of its 22 C atoms, the lower lead bonds to 4 and the upper to 5. So its formula is only what was put in, and its own metal has less C to itself than in bulk W2C. Other samples, in r²SCAN: 3.27 (0.35 J/m² higher) and 3.46 (0.38 J/m² higher).", "r²SCAN": 3.07, "PBEsol": 2.85, "LAK": 3.33, "PBEsol+SOC": 3.13}, {"member": "about 10 Å of melt-quenched W2N", "note": "The film is disordered, apart from any layering: in its most ordered slice of 16 heavy atoms, the strongest Bragg peak off the normal has 0.77 of a lattice's amplitude, against 0.71 for random places. Of its 22 N atoms, the lower lead bonds to 4 and the upper to 5. So its formula is only what was put in, and its own metal has less N to itself than in bulk W2N. Other samples, in r²SCAN: 3.4 (1.05 J/m² higher) and 3.64 (1.11 J/m² higher).", "r²SCAN": 4.05, "PBEsol": 3.78, "LAK": 4.34, "PBEsol+SOC": 4.15}, {"member": "about 10 Å of melt-quenched W5Si3", "note": "At least part of the film has crystallised: in its most ordered slice of 16 heavy atoms, the strongest Bragg peak off the normal has 0.96 of a lattice's amplitude, against 0.70 for random places. Other samples, in r²SCAN: 3.63 (0.59 J/m² higher) and 3.7 (0.60 J/m² higher).", "r²SCAN": 3.34, "PBEsol": 3.13, "LAK": 3.53, "PBEsol+SOC": 3.45}, {"member": "one sheet of 2H-MoS2", "note": "6:5:6 cells of W:MoS2:W, with their closest rows 19° apart and strains of up to 1.2%. Other forms, in r²SCAN: 3.51 (0.02 J/m² higher).", "r²SCAN": 3.28, "PBEsol": 3.03, "LAK": 3.61, "PBEsol+SOC": 3.37}, {"member": "one sheet of 2H-TaS2", "note": "11:8:11 cells of W:TaS2:W, with their closest rows 11° apart and strains of up to 2.0%.", "r²SCAN": 8.53, "PBEsol": 6.75, "LAK": 10.0, "PBEsol+SOC": 7.87}, {"member": "one sheet of graphene", "note": "8:11:8 cells of W:C:W, with their closest rows (zigzag in the sheet) 11° apart and strains of up to 2.0%. The graphene is buckled or distorted, with its atoms 0.4 Å from its crystal's sites on average, and up to 0.6 Å. Other forms, in r²SCAN: 2.67 (0.00 J/m² higher).", "r²SCAN": 2.94, "PBEsol": 2.51, "LAK": 3.38, "PBEsol+SOC": 3.0}, {"member": "one sheet of h-BN", "note": "7:9:7 cells of W:BN:W, with their closest rows (zigzag in the sheet) 6° apart and strains of up to 1.6%. The h-BN is buckled or distorted, with its atoms 0.5 Å from its crystal's sites on average, and up to 0.8 Å.", "r²SCAN": 7.45, "PBEsol": 5.88, "LAK": 9.75, "PBEsol+SOC": 6.8}], "agreement": {"margin": 0.02, "all methods": {"on_each_member's_sign": {"agree": 25, "disagree": 0}, "on_each_pair's_order": {"agree": 266, "disagree": 29, "too_close_to_tell": 5}}, "PBEsol against r²SCAN": {"on_each_member's_sign": {"agree": 25, "disagree": 0}, "on_each_pair's_order": {"agree": 289, "disagree": 5, "too_close_to_tell": 6}, "mean_difference": -0.441, "mean_absolute_difference_as_percent_of_the_mean_size": 11.6, "mean_absolute_difference_in_changes_between_members_as_percent_of_their_mean_size": 22.3}, "LAK against r²SCAN": {"on_each_member's_sign": {"agree": 24, "disagree": 0}, "on_each_pair's_order": {"agree": 257, "disagree": 14, "too_close_to_tell": 5}, "mean_difference": 0.461, "mean_absolute_difference_as_percent_of_the_mean_size": 12.4, "mean_absolute_difference_in_changes_between_members_as_percent_of_their_mean_size": 22.2}, "PBEsol+SOC against r²SCAN": {"on_each_member's_sign": {"agree": 20, "disagree": 0}, "on_each_pair's_order": {"agree": 176, "disagree": 10, "too_close_to_tell": 4}, "mean_difference": 0.0645, "mean_absolute_difference_as_percent_of_the_mean_size": 8.0, "mean_absolute_difference_in_changes_between_members_as_percent_of_their_mean_size": 18.7}}}, {"quantity": "the work of adhesion (the least, where several interfaces were parted), in J/m²", "methods_and_checks": ["Plane-wave DFT, at 0 K, with the other methods as single points. Works of adhesion missed our lab check, on 12 similar pairs, nearly all with Cu. Clean cells at 0 K differed from the measurements, most of which were made hot, by 99% of their size on average (10 too high)."], "members": [{"member": "4 atomic planes of Mo(110)", "note": "4:4:4 cells of W:Mo:W, with their closest rows 0° apart and strains of up to 0.4%.", "r²SCAN": 6.57, "PBEsol": 6.71, "RPBE": 5.74}, {"member": "4 atomic planes of Mo2N(001)", "note": "8:3:8 cells of W:Mo2N:W, with their closest rows of metal atoms 8° apart and strains of up to 2.7%. The Mo2N is partly rebuilt, with its atoms 0.5 Å from its crystal's sites on average, and up to 2.8 Å.", "r²SCAN": 4.58, "PBEsol": 4.73, "RPBE": 3.85}, {"member": "4 atomic planes of Ta(110)", "note": "4:4:4 cells of W:Ta:W, with their closest rows 0° apart and strains of up to 2.7%.", "r²SCAN": 6.47, "PBEsol": 6.54, "RPBE": 5.67}, {"member": "4 atomic planes of Ti(0001)", "note": "15:14:15 cells of W:Ti:W, with their closest rows 0° apart and strains of up to 1.3%.", "r²SCAN": 5.08, "PBEsol": 5.38, "RPBE": 4.53}, {"member": "4 atomic planes of TiN(001)", "note": "15:12:15 cells of W:TiN:W, with their closest rows of metal atoms 8° apart and strains of up to 2.2%.", "r²SCAN": 2.38, "PBEsol": 2.67, "RPBE": 1.83}, {"member": "4 atomic planes of W2N(001)", "note": "8:3:8 cells of W:W2N:W, with their closest rows of metal atoms 8° apart and strains of up to 3.0%. The W2N is partly rebuilt, with its atoms 0.8 Å from its crystal's sites on average, and up to 3.6 Å.", "r²SCAN": 5.08, "PBEsol": 5.28, "RPBE": 4.34}, {"member": "6 atomic planes of Ta-terminated Ta2N(0001)", "note": "9:8:9 cells of W:Ta2N:W, with their closest rows of metal atoms 0° apart and strains of up to 2.1%.", "r²SCAN": 6.18, "PBEsol": 6.29, "RPBE": 5.45}, {"member": "7 atomic planes of N-terminated TiN(111)", "note": "10:9:10 cells of W:TiN:W, with their closest rows of metal atoms 0° apart and strains of up to 1.3%.", "r²SCAN": 4.44, "PBEsol": 5.42, "RPBE": 3.72}, {"member": "7 atomic planes of N-terminated rock-salt TaN(111)", "note": "6:5:6 cells of W:TaN:W, with their closest rows of metal atoms 19° apart and strains of up to 1.3%.", "r²SCAN": 2.52, "PBEsol": 3.11, "RPBE": 1.87}, {"member": "7 atomic planes of Ta-terminated rock-salt TaN(111)", "note": "6:5:6 cells of W:TaN:W, with their closest rows of metal atoms 19° apart and strains of up to 1.3%. These values are for the TaN's ideal Ta face. The lowest form that we found with N moved out from beneath such a face (2 N at the lower face and 2 N at the upper face, where each plane has 5 sites) is 0.83 J/m² lower in r²SCAN (7% of the two interfaces' summed works). Parting that form where it has such N takes 4.03 J/m² in r²SCAN, counted to bare TaN that keeps the moved N, and not to the ideal bare face, which mostly lies higher.", "r²SCAN": 5.53, "PBEsol": 5.66, "RPBE": 4.85}, {"member": "7 atomic planes of Ti-terminated TiN(111)", "note": "10:9:10 cells of W:TiN:W, with their closest rows of metal atoms 0° apart and strains of up to 1.3%.", "r²SCAN": 5.47, "PBEsol": 5.56, "RPBE": 4.78}, {"member": "one sheet of 2H-MoS2", "note": "6:5:6 cells of W:MoS2:W, with their closest rows 19° apart and strains of up to 1.2%.", "r²SCAN+rVV10": 1.95, "rev-vdW-DF2": 1.73, "vdW-DF-cx": 1.96}, {"member": "one sheet of 2H-TaS2", "note": "11:8:11 cells of W:TaS2:W, with their closest rows 11° apart and strains of up to 2.0%.", "r²SCAN+rVV10": 2.02, "rev-vdW-DF2": 1.82, "vdW-DF-cx": 2.03}, {"member": "one sheet of graphene", "note": "8:11:8 cells of W:C:W, with their closest rows (zigzag in the sheet) 11° apart and strains of up to 2.0%. The graphene is buckled or distorted, with its atoms 0.4 Å from its crystal's sites on average, and up to 0.6 Å.", "r²SCAN+rVV10": 1.39, "rev-vdW-DF2": 1.21, "vdW-DF-cx": 1.44}, {"member": "one sheet of h-BN", "note": "7:9:7 cells of W:BN:W, with their closest rows (zigzag in the sheet) 6° apart and strains of up to 1.6%. The h-BN is buckled or distorted, with its atoms 0.5 Å from its crystal's sites on average, and up to 0.8 Å.", "r²SCAN+rVV10": 1.47, "rev-vdW-DF2": 1.28, "vdW-DF-cx": 1.45}], "agreement": {"margin": 0.05, "all methods": {"on_each_member's_sign": {"agree": 15, "disagree": 0}, "on_each_pair's_order": {"agree": 55, "disagree": 2, "too_close_to_tell": 4}}, "PBEsol against r²SCAN": {"on_each_member's_sign": {"agree": 11, "disagree": 0}, "on_each_pair's_order": {"agree": 51, "disagree": 2, "too_close_to_tell": 2}, "mean_difference": 0.277, "mean_absolute_difference_as_percent_of_the_mean_size": 5.6, "mean_absolute_difference_in_changes_between_members_as_percent_of_their_mean_size": 16.9}, "RPBE against r²SCAN": {"on_each_member's_sign": {"agree": 11, "disagree": 0}, "on_each_pair's_order": {"agree": 53, "disagree": 0, "too_close_to_tell": 2}, "mean_difference": -0.697, "mean_absolute_difference_as_percent_of_the_mean_size": 14.1, "mean_absolute_difference_in_changes_between_members_as_percent_of_their_mean_size": 6.3}}}, {"quantity": "the least rigid work of separation that was found, in J/m²", "methods_and_checks": ["Plane-wave DFT, at 0 K, with the other methods as single points. Each quenched film is another random sample. In our first ten, a film's three samples spanned a median 19% in resistance, and 5% (but up to 42%) in rigid work. So a difference of that size between members may be chance, however well the methods agree on it. The stack is parted at the weakest rigid cut that was found, which may run through the film, along one of its faces or just inside a lead. The rigid work of separation leaves each half's atoms as they were. Works of adhesion missed our lab check, on 12 similar pairs, nearly all with Cu. Clean cells at 0 K differed from the measurements, most of which were made hot, by 99% of their size on average (10 too high)."], "members": [{"member": "about 10 Å of melt-quenched Ta2N", "note": "The film is partly ordered: in its most ordered slice of 16 heavy atoms, the strongest Bragg peak off the normal has 0.87 of a lattice's amplitude, against 0.70 for random places. Of its 21 N atoms, the lower lead bonds to 3 and the upper to 3. The cut leaves 11 Ta + 4 N of the film below it and 31 Ta + 17 N above. Other samples, in r²SCAN: 5.28 and 4.92.", "r²SCAN": 5.3, "PBEsol": 5.49, "RPBE": 4.48}, {"member": "about 10 Å of melt-quenched Ta3SiN2", "note": "The film is disordered, apart from any layering: in its most ordered slice of 16 heavy atoms, the strongest Bragg peak off the normal has 0.78 of a lattice's amplitude, against 0.70 for random places. Of its 20 N atoms, the lower lead bonds to 3 and the upper to 2. The cut leaves 8 Ta + 6 N + 3 Si of the film below it and 22 Ta + 14 N + 7 Si above. Other samples, in r²SCAN: 5.05 and 3.95.", "r²SCAN": 4.98, "PBEsol": 5.21, "RPBE": 4.19}, {"member": "about 10 Å of melt-quenched TaN", "note": "The film is disordered, apart from any layering: in its most ordered slice of 16 heavy atoms, the strongest Bragg peak off the normal has 0.84 of a lattice's amplitude, against 0.71 for random places. Of its 36 N atoms, the lower lead bonds to 5 and the upper to 5. The cut leaves 9 N + 9 Ta of the film below it and 27 N + 27 Ta above. Other samples, in r²SCAN: 4.96 and 4.73.", "r²SCAN": 5.24, "PBEsol": 5.38, "RPBE": 4.33}, {"member": "about 10 Å of melt-quenched Ti2ON", "note": "The film is disordered, apart from any layering: in its most ordered slice of 16 heavy atoms, the strongest Bragg peak off the normal has 0.85 of a lattice's amplitude, against 0.71 for random places. Of its 19 O atoms, the lower lead bonds to 2 and the upper to 1. Of its 19 N atoms, the lower lead bonds to 4 and the upper to 3. So its formula is only what was put in, and its own metal has less N to itself than in bulk Ti2ON. The cut leaves 10 Ti + 6 N + 5 O of the film below it and 28 Ti + 14 O + 13 N above. Other samples, in r²SCAN: 4.17 and 3.56.", "r²SCAN": 4.02, "PBEsol": 4.06, "RPBE": 3.03}, {"member": "about 10 Å of melt-quenched Ti3SiN4", "note": "The film is disordered, apart from any layering: in its most ordered slice of 16 heavy atoms, the strongest Bragg peak off the normal has 0.81 of a lattice's amplitude, against 0.69 for random places. Of its 36 N atoms, the lower lead bonds to 7 and the upper to 5. The cut leaves 28 N + 22 Ti + 6 Si of the film below it and 8 N + 5 Ti + 3 Si above. Other samples, in r²SCAN: 3.74 and 4.01.", "r²SCAN": 4.01, "PBEsol": 4.15, "RPBE": 3.17}, {"member": "about 10 Å of melt-quenched TiN", "note": "The film is partly ordered: in its most ordered slice of 16 heavy atoms, the strongest Bragg peak off the normal has 0.90 of a lattice's amplitude, against 0.70 for random places. Of its 39 N atoms, the lower lead bonds to 7 and the upper to 6. The cut leaves 30 N + 30 Ti of the film below it and 9 N + 9 Ti above. Other samples, in r²SCAN: 4.76 and 4.87.", "r²SCAN": 5.02, "PBEsol": 5.21, "RPBE": 4.1}, {"member": "about 10 Å of melt-quenched W2B", "note": "The film is disordered, apart from any layering: in its most ordered slice of 16 heavy atoms, the strongest Bragg peak off the normal has 0.80 of a lattice's amplitude, against 0.71 for random places. Of its 22 B atoms, the lower lead bonds to 6 and the upper to 4. So its formula is only what was put in, and its own metal has less B to itself than in bulk W2B. The cut leaves 1 B of the film below it and 44 W + 21 B above. Other samples, in r²SCAN: 6.46 and 6.48.", "r²SCAN": 6.28, "PBEsol": 6.52, "RPBE": 5.56}, {"member": "about 10 Å of melt-quenched W2C", "note": "The film is disordered, apart from any layering: in its most ordered slice of 16 heavy atoms, the strongest Bragg peak off the normal has 0.83 of a lattice's amplitude, against 0.72 for random places. Of its 22 C atoms, the lower lead bonds to 4 and the upper to 5. So its formula is only what was put in, and its own metal has less C to itself than in bulk W2C. The cut parts the whole film cleanly from the upper lead. Other samples, in r²SCAN: 5.31 and 5.90.", "r²SCAN": 5.83, "PBEsol": 6.09, "RPBE": 5.09}, {"member": "about 10 Å of melt-quenched W2N", "note": "The film is disordered, apart from any layering: in its most ordered slice of 16 heavy atoms, the strongest Bragg peak off the normal has 0.77 of a lattice's amplitude, against 0.71 for random places. Of its 22 N atoms, the lower lead bonds to 4 and the upper to 5. So its formula is only what was put in, and its own metal has less N to itself than in bulk W2N. The cut leaves 12 W + 8 N of the film below it and 32 W + 14 N above. Other samples, in r²SCAN: 5.53 and 5.12.", "r²SCAN": 5.65, "PBEsol": 5.93, "RPBE": 4.77}, {"member": "about 10 Å of melt-quenched W5Si3", "note": "At least part of the film has crystallised: in its most ordered slice of 16 heavy atoms, the strongest Bragg peak off the normal has 0.96 of a lattice's amplitude, against 0.70 for random places. The cut leaves 9 W + 3 Si of the film below it and 26 W + 18 Si above. Other samples, in r²SCAN: 5.14 and 4.86.", "r²SCAN": 5.0, "PBEsol": 5.22, "RPBE": 4.35}], "agreement": {"margin": 0.05, "all methods": {"on_each_member's_sign": {"agree": 10, "disagree": 0}, "on_each_pair's_order": {"agree": 40, "disagree": 0, "too_close_to_tell": 5}}, "PBEsol against r²SCAN": {"on_each_member's_sign": {"agree": 10, "disagree": 0}, "on_each_pair's_order": {"agree": 41, "disagree": 0, "too_close_to_tell": 4}, "mean_difference": 0.193, "mean_absolute_difference_as_percent_of_the_mean_size": 3.8, "mean_absolute_difference_in_changes_between_members_as_percent_of_their_mean_size": 9.7}, "RPBE against r²SCAN": {"on_each_member's_sign": {"agree": 10, "disagree": 0}, "on_each_pair's_order": {"agree": 40, "disagree": 0, "too_close_to_tell": 5}, "mean_difference": -0.826, "mean_absolute_difference_as_percent_of_the_mean_size": 16.1, "mean_absolute_difference_in_changes_between_members_as_percent_of_their_mean_size": 14.9}}}]}